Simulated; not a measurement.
{"formula": "FeRuPt14", "space_group": "Amm2", "property": "relaxed structure and formation energy", "method": {"name": "r²SCAN", "program": "dft", "known_error": "On magnetic metals in our tests, it missed measured formation enthalpies by 0.08 eV per atom and volumes by 2% on average. Its competing phases and elements may have used any of our builds. Put on one zero, their energies agreed within 0.13 meV per atom in nine of ten, but about one magnetic run in fifty ended in another state."}, "notes": ["A learned potential took the relaxation's first steps, and DFT finished it. No distortion of lower symmetry was looked for, except any that an order of spins or orbitals brings, so the crystal may be unstable against one.", "The values with spin–orbit coupling rest on a further run, with no atom moved and the spins started along c. All the others leave it out.", "The hull is built from a list of measured and predicted phases of these elements, in the same method. Most of those were relaxed by a learned potential and then loosely by DFT, which in a few left the potential's cell as it was.", "In our tests the cohesive energies of 22 transition metals missed by 0.4 eV per atom on average, and a compound carries its elements' errors in proportion.", "The states at the Fermi level are averaged over about 0.1 eV.", "A label such as Pt1 counts that element's sites, in the structure's order.", "The formation energy is relative to ferromagnetic bcc Fe, hcp Ru and fcc Pt.", "Our list of phases has no other structure of this formula, so none was compared.", "r²SCAN puts the magnetic metals Cr, Fe and Co too low in energy beside many of their compounds, so one that has been made can seem unstable, most of all where that element is among its competing phases. In our tests, the formation energies of CoSb, Co₂P, Zr₂Co, HfCo₂, FeGe, FeSi and Cr₃Si lay about 0.1 to 0.2 eV per atom above measured ones, but those of Pt's alloys with Cr or Fe (CrPt₃, FePt, FePt₃ and Fe₃Pt) lay about as far below.", "The magnetic orders were compared without spin–orbit coupling, which is strong on Ru, and can change which is lowest.", "r²SCAN can give a metal moments that are too large, or that the real one lacks, and can choose the wrong order."], "values": {"formation_energy_eV_per_atom": -0.036, "energy_above_hull_meV_per_atom": 63, "cohesive_energy_eV_per_atom": 5.69, "band_gap_eV": 0.0, "states_at_fermi_level_per_eV_per_atom": 1.31, "unenhanced_sommerfeld_coefficient_mJ_per_K2_per_mol_of_atoms": 3.09, "density_g_per_cm3": 19.84, "volume_Å3_per_atom": 15.11, "magnetic_order": "antiferromagnetic", "kind_of_order_is_decided_in_this_method": true, "net_moment_μB_per_formula_unit": 0.0, "formation_energy_with_spin_orbit_eV_per_atom": -0.03, "band_gap_with_spin_orbit_eV": 0.0, "states_at_fermi_level_with_spin_orbit_per_eV_per_atom": 1.23, "dimensions_of_bonding": 3, "is_polar": true, "nearest_neighbours_Å": {"Fe–Pt": 2.71, "Ru–Pt": 2.72, "Pt–Pt": 2.73}, "neighbours": {"Fe": "10 Pt at 2.71 to 2.79 Å and 2 Ru at 2.76 Å [anticuboctahedron]", "Ru": "10 Pt (6 at 2.72, 2 at 2.75 and 2 at 2.79 Å) and 2 Fe at 2.76 Å [anticuboctahedron]", "Pt1, Pt2 and Pt6": "12 Pt at 2.75 to 2.88 Å [anticuboctahedron]", "Pt3": "11 Pt at 2.73 to 2.86 Å and 1 Fe at 2.74 Å [cuboctahedron]", "Pt4": "11 Pt at 2.74 to 2.85 Å and 1 Ru at 2.75 Å [cuboctahedron]", "Pt5": "2 Ru at 2.72 and 2.79 Å, 2 Fe at 2.73 and 2.79 Å and 8 Pt (2 at 2.74, 3 at 2.75 and 3 at 2.76 Å) [anticuboctahedron]", "Pt7": "1 Fe at 2.71 Å, 1 Ru at 2.72 Å and 10 Pt at 2.73 to 2.88 Å [cuboctahedron]"}, "lowest_mixture_of_other_formulas": [{"formula": "FePt8", "space_group": "I4/mmm", "share_of_atoms": 0.562, "formation_energy_eV_per_atom": -0.168, "structure_is_from": "Alexandria"}, {"formula": "Pt", "share_of_atoms": 0.312}, {"formula": "RuPt", "space_group": "P4/nmm", "share_of_atoms": 0.125, "formation_energy_eV_per_atom": -0.037, "structure_is_from": "Alexandria"}], "energy_above_that_mixture_meV_per_atom": 63}, "structure": {"cell": {"a": 9.172, "b": 5.514, "c": 9.559}, "sites": [["Fe", "2a", 0, 0, 0], ["Ru", "2a", 0, 0, 0.4997], ["Pt", "2b", 0.5, 0, 0.164], ["Pt", "2b", 0.5, 0, 0.6644], ["Pt", "4c", 0.2449, 0, 0.8357], ["Pt", "4c", 0.2465, 0, 0.3356], ["Pt", "4d", 0, 0.2496, 0.2538], ["Pt", "4e", 0.5, 0.2499, 0.9146], ["Pt", "8f", 0.2401, 0.2494, 0.0829]], "relaxed_in": "r²SCAN", "before_relaxation": {"source": "a calculated one from the Alexandria database", "space_group": "Amm2", "cell": {"a": 9.192, "b": 5.58, "c": 9.647}, "sites": [["Fe", "2a", 0, 0, 0], ["Ru", "2a", 0, 0, 0.4993], ["Pt", "2b", 0.5, 0, 0.164], ["Pt", "2b", 0.5, 0, 0.6638], ["Pt", "4c", 0.2453, 0, 0.835], ["Pt", "4c", 0.2467, 0, 0.3349], ["Pt", "4d", 0, 0.2498, 0.2527], ["Pt", "4e", 0.5, 0.2496, 0.9143], ["Pt", "8f", 0.2399, 0.2493, 0.0817]]}}, "run_times": {"relaxation_and_ground_state": ["The learned potential PET-OMat, first guess at the structure, which DFT may not use (16 atoms): 9 s on 4 vCPUs (AMD EPYC).", "r²SCAN single point, 2 runs (16 atoms): 55 s (128 k-points, light settings) and 75 s (48 k-points, spin-polarised) on 4 vCPUs (Intel Xeon).", "r²SCAN single point, 18 runs (spin-polarised): from 27 s (16 atoms, 128 k-points, light settings) to 3.6 min (16 atoms, 1,008 k-points) on 16 vCPUs, summing to 30 min.", "r²SCAN relaxation, 5 runs (spin-polarised): from 71 s (32 atoms, 90 k-points, 4 steps) to 13 min (32 atoms, 480 k-points, 4 steps) on 16 vCPUs (Intel Xeon), summing to 24 min.", "r²SCAN single point with band energies (32 atoms, 480 k-points, bands at 120 k-points, spin-polarised): 9.7 min on 16 vCPUs (Intel Xeon).", "r²SCAN single point with density of states (32 atoms, 54 k-points, 432-point k-mesh for the density of states, spin-polarised): 2.6 min on 16 vCPUs (Intel Xeon).", "r²SCAN+SOC single point with density of states (32 atoms, 54 k-points, 432-point k-mesh for the density of states): 8.9 min on 16 vCPUs (Intel Xeon).", "Together these used 20 vCPU-hours."]}}